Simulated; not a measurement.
{"formula": "BaP10", "space_group": "Cmc2_1", "property": "phonon spectrum", "method": {"name": "harmonic phonons by finite displacements in r²SCAN", "program": "The DFT code for the forces and phonopy 4.13 for the interpolation, with our own scripts for the force constants and sums", "known_error": "In our tests of r²SCAN on insulators without moments, the highest optical frequency at Γ, without any longitudinal shift, was typically 1.3% from the measured one (91 crystals) and the entropy at 298 K 1.2% (62), with nine in ten within about 6 and 4%, but one soft polar mode was 30% too low."}, "notes": ["The force constants are from frozen waves at 6 distinct wavevectors, on a superlattice that is at least 12 Å across.", "The LO–TO splitting is from Born charges and ε∞ found by perturbation theory with r²SCAN.", "The sums over the modes are given whether or not the crystal survives to each temperature, and leave out anharmonicity and thermal expansion.", "An instability between the calculated wavevectors could be missed, as could a weak one to a uniform strain.", "The Debye temperature is that of a Debye spectrum with the same mean frequency, and can lie far from the usual one, which rests on the sound waves.", "The dispersion's lines are in the reciprocal axes of the conventional cell, and run from Γ up to the wave that doubles the primitive cell. A point with * is interpolated, which is least sure for the lowest branches, and can make a real mode imaginary. At ζ = 0 the longitudinal modes have their shift for that direction.", "Wavevectors q are in the reciprocal axes of the conventional cell. After ≡ comes the shortest equivalent one.", "The remaining notes are on the crystal's structure and ground state.", "The gap in r²SCAN is typically 20 to 30% too narrow, by our tests."], "values": {"has_imaginary_modes": false, "highest_frequency_cm-1": 484, "optical_frequencies_at_gamma_cm-1": [43, 48, 57, 60, 62, 69, 84, 88, 97, 98, 109, 119, 120, 127, 135, 136, 141, 152, 159, 162, 177, 178, 182, 185, 202, 219, 236, 247, 251, 263, 265, 292, 295, 298, 301, 380, 380, 382, 382, 398, 399, 399, 403, 403, 405, 417, 417, 418, 419, 424, 430, 432, 434, 447, 451, 452, 454, 458, 461, 471, 478, 482, 484], "frequencies_at_zone_boundary_cm-1": {"q = (0, 0, 1/2)": [30, 30, 33, 33, 53, 53, 61, 61, 76, 76, 88, 88, 102, 102, 120, 120, 131, 131, 146, 146, 148, 148, 169, 169, 182, 182, 191, 191, 229, 229, 249, 249, 264, 264, 296, 296, 298, 298, 381, 381, 381, 381, 398, 398, 401, 401, 404, 404, 418, 418, 419, 419, 429, 429, 432, 432, 450, 450, 453, 453, 458, 458, 474, 474, 484, 484], "q = (1, 0, 0) ≡ (0, 1, 0)": [34, 35, 46, 50, 51, 53, 68, 77, 78, 81, 87, 88, 95, 114, 119, 119, 127, 136, 139, 142, 145, 158, 161, 176, 181, 184, 184, 199, 217, 237, 244, 245, 264, 267, 289, 294, 299, 303, 380, 380, 381, 382, 396, 398, 400, 402, 403, 405, 417, 418, 418, 418, 423, 429, 432, 433, 449, 451, 452, 454, 458, 461, 472, 480, 482, 483], "q = (1/2, 1/2, 0)": [44, 48, 48, 53, 63, 68, 73, 80, 85, 89, 92, 99, 100, 107, 112, 114, 131, 145, 148, 150, 164, 177, 185, 199, 207, 207, 212, 215, 218, 232, 251, 254, 273, 277, 284, 288, 288, 296, 375, 377, 377, 379, 384, 387, 394, 398, 402, 404, 411, 414, 416, 418, 421, 425, 428, 430, 431, 438, 438, 447, 451, 456, 457, 464, 467, 468], "q = (1, 0, 1/2) ≡ (0, 1, 1/2)": [44, 44, 48, 48, 57, 57, 60, 60, 83, 83, 89, 89, 99, 99, 120, 120, 132, 132, 144, 144, 149, 149, 168, 168, 181, 181, 191, 191, 229, 229, 244, 244, 266, 266, 293, 293, 299, 299, 381, 381, 381, 381, 397, 397, 401, 401, 403, 403, 418, 418, 418, 418, 427, 427, 431, 431, 451, 451, 453, 453, 459, 459, 475, 475, 483, 483], "q = (1/2, 1/2, 1/2)": [47, 47, 51, 51, 65, 65, 80, 80, 86, 86, 97, 97, 103, 103, 104, 104, 139, 139, 158, 158, 164, 164, 195, 195, 205, 205, 213, 213, 227, 227, 252, 252, 275, 275, 285, 285, 291, 291, 376, 376, 378, 378, 385, 385, 396, 396, 403, 403, 412, 412, 417, 417, 423, 423, 429, 429, 435, 435, 438, 438, 456, 456, 461, 461, 468, 468]}, "dispersion_cm-1": {"(ζ, 0, 0)": {"ζ = 0": [0, 0, 0, 43, 48, 60, 62, 65, 69, 84, 88, 97, 98, 109, 119, 120, 127, 136, 136, 141, 152, 161, 162, 178, 181, 182, 185, 202, 219, 236, 249, 251, 263, 265, 292, 295, 298, 301, 380, 380, 382, 382, 397, 399, 400, 403, 403, 405, 417, 417, 419, 419, 424, 431, 433, 434, 447, 451, 452, 454, 458, 461, 471, 478, 482, 484], "ζ = 1/2*": [43, 49, 50, 53, 57, 68, 74, 80, 85, 90, 93, 98, 103, 107, 111, 112, 132, 146, 146, 148, 164, 178, 185, 199, 207, 207, 212, 214, 218, 232, 251, 254, 273, 277, 284, 287, 287, 296, 375, 377, 377, 379, 384, 387, 393, 398, 402, 404, 411, 413, 416, 418, 421, 425, 428, 430, 431, 438, 438, 447, 451, 456, 457, 464, 467, 468], "ζ = 1": [34, 35, 46, 50, 51, 53, 68, 77, 78, 81, 87, 88, 95, 114, 119, 119, 127, 136, 139, 142, 145, 158, 161, 176, 181, 184, 184, 199, 217, 237, 244, 245, 264, 267, 289, 294, 299, 303, 380, 380, 381, 382, 396, 398, 400, 402, 403, 405, 417, 418, 418, 418, 423, 429, 432, 433, 449, 451, 452, 454, 458, 461, 472, 480, 482, 483]}, "(0, ζ, 0)": {"ζ = 0": [0, 0, 0, 43, 48, 57, 62, 62, 69, 84, 88, 97, 108, 115, 119, 120, 127, 135, 136, 141, 152, 159, 163, 177, 178, 182, 185, 202, 219, 236, 247, 251, 263, 265, 292, 295, 298, 301, 380, 380, 382, 382, 397, 399, 399, 403, 403, 406, 417, 417, 419, 419, 424, 430, 433, 434, 447, 451, 452, 454, 458, 461, 471, 478, 482, 484], "ζ = 1/2*": [19, 27, 45, 45, 53, 56, 62, 63, 69, 83, 84, 94, 109, 114, 118, 120, 126, 137, 137, 141, 148, 159, 162, 178, 180, 183, 183, 201, 218, 237, 245, 248, 264, 266, 290, 295, 300, 301, 380, 380, 382, 382, 396, 398, 399, 402, 403, 405, 417, 417, 418, 418, 423, 430, 432, 434, 448, 451, 452, 454, 458, 461, 472, 479, 482, 484], "ζ = 1": [34, 35, 46, 50, 51, 53, 68, 77, 78, 81, 87, 88, 95, 114, 119, 119, 127, 136, 139, 142, 145, 158, 161, 176, 181, 184, 184, 199, 217, 237, 244, 245, 264, 267, 289, 294, 299, 303, 380, 380, 381, 382, 396, 398, 400, 402, 403, 405, 417, 418, 418, 418, 423, 429, 432, 433, 449, 451, 452, 454, 458, 461, 472, 480, 482, 483]}, "(0, 0, ζ)": {"ζ = 0": [0, 0, 0, 43, 48, 57, 60, 69, 70, 84, 88, 98, 99, 109, 119, 120, 127, 135, 136, 141, 152, 159, 162, 177, 178, 182, 185, 202, 219, 236, 247, 251, 263, 265, 292, 295, 298, 301, 380, 380, 382, 382, 397, 399, 399, 403, 403, 405, 417, 418, 419, 419, 425, 430, 433, 434, 447, 451, 452, 454, 458, 461, 471, 478, 482, 484], "ζ = 1/4*": [16, 18, 29, 40, 44, 58, 60, 66, 72, 82, 87, 95, 100, 105, 120, 120, 128, 134, 139, 143, 153, 155, 163, 175, 179, 185, 185, 198, 223, 234, 247, 250, 263, 265, 293, 296, 297, 300, 380, 380, 382, 382, 398, 399, 400, 402, 403, 405, 417, 419, 419, 419, 426, 431, 432, 433, 448, 451, 452, 454, 458, 460, 472, 477, 483, 484], "ζ = 1/2": [30, 30, 33, 33, 53, 53, 61, 61, 76, 76, 88, 88, 102, 102, 120, 120, 131, 131, 146, 146, 148, 148, 169, 169, 182, 182, 191, 191, 229, 229, 249, 249, 264, 264, 296, 296, 298, 298, 381, 381, 381, 381, 398, 398, 401, 401, 404, 404, 418, 418, 419, 419, 429, 429, 432, 432, 450, 450, 453, 453, 458, 458, 474, 474, 484, 484]}}, "density_of_states": {"bin_width_cm-1": 25, "percent_of_modes": [0, 5, 6, 7, 6, 6, 5, 5, 4, 3, 5, 6, 0, 0, 0, 11, 11, 9, 9, 2]}, "mean_frequency_cm-1": 269, "mean_frequency_by_element_cm-1": {"Ba": 63, "P": 290}, "debye_temperature_of_the_mean_frequency_K": 517, "widest_gap_cm-1": 72, "branch_groups": [{"branches": 30, "range_cm-1": [0, 238], "kinetic_energy_percent": {"P": 80, "Ba": 20}}, {"branches": 2, "range_cm-1": [244, 255], "kinetic_energy_percent": {"P": 100}}, {"branches": 2, "range_cm-1": [263, 277], "kinetic_energy_percent": {"P": 100}}, {"branches": 4, "range_cm-1": [283, 303], "kinetic_energy_percent": {"P": 100}}, {"branches": 28, "range_cm-1": [375, 484], "kinetic_energy_percent": {"P": 100}}], "zero_point_energy_meV_per_atom": 50.1, "vibrational_free_energy_meV_per_atom": {"50 K": 50, "100 K": 47, "200 K": 33, "298 K": 10, "600 K": -98, "1000 K": -299}, "vibrational_entropy_J_per_K_mol_atoms": {"50 K": 3.1, "100 K": 8.3, "200 K": 18.1, "298 K": 25.9, "600 K": 41.8, "1000 K": 54.2}, "isochoric_heat_capacity_J_per_K_mol_atoms": {"50 K": 5.1, "100 K": 10.4, "200 K": 17.8, "298 K": 21.1, "600 K": 23.9, "1000 K": 24.5}, "isochoric_specific_heat_at_298_K_J_per_g_K": 0.519, "mean_on_site_force_constant_N_per_m": {"Ba": 39, "P": 188}, "rms_displacement_along_one_axis_at_298_K_Å": {"Ba": 0.14, "P": 0.109}, "rms_displacement_along_one_axis_at_0_K_Å": {"Ba": 0.047, "P": 0.053}, "rms_displacement_by_axis_at_298_K_Å": {"Ba": {"a": 0.152, "b": 0.122, "c": 0.144}, "P": {"a": 0.099, "b": 0.121, "c": 0.106}}}, "structure": {"cell": {"a": 6.485, "b": 12.864, "c": 12.119}, "sites": [["Ba", "4a", 0, 0.1868, 0], ["P", "4a", 0, 0.0682, 0.4482], ["P", "4a", 0, 0.0907, 0.726], ["P", "4a", 0, 0.1879, 0.5779], ["P", "4a", 0, 0.3901, 0.4005], ["P", "4a", 0, 0.4087, 0.2234], ["P", "4a", 0, 0.4471, 0.9404], ["P", "8b", 0.2453, 0.3746, 0.8409], ["P", "8b", 0.2496, 0.0228, 0.1906]], "relaxed_in": "r²SCAN", "starting_structure": "a calculated one from the Materials Project"}, "ground_state": {"method": "r²SCAN", "program": "dft", "energy_above_hull_meV_per_atom": 0, "magnetic_order": "none"}, "notes_on_the_results": {"notes": ["The optical frequencies at Γ are without the shift of the longitudinal modes, which takes none above the highest.", "The zone's boundary is listed only where a wave doubles the cell. The softest mode there has 65% of its kinetic energy on P and 35% on Ba, and moves the atoms mostly along b."]}, "run_times": {"this_property": ["r²SCAN single point, 167 runs: from 9 s (22 atoms, 64 k-points) to 61 s (44 atoms, 32 k-points) on 16 vCPUs (AMD EPYC), summing to 74 min.", "r²SCAN DFPT permittivity and Born charges with their ground state (22 atoms, 48 k-points, further k-points of its own for the field's response): 2.0 min on 16 vCPUs (AMD EPYC).", "phonopy, phonon spectrum and thermal properties from given force constants (22 atoms): 10 s on 4 vCPUs (Intel Xeon).", "phonopy, phonon density of states from given force constants (22 atoms): 2 s on 4 vCPUs (Intel Xeon).", "phonopy, phonon dispersion from given force constants (22 atoms): 2 s on 4 vCPUs (Intel Xeon).", "Together these used 20 vCPU-hours."]}}